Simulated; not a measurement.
{"formula": "Ba2LaIrO6", "space_group": "P4_2/m", "property": "orbital make-up of the electronic states", "method": {"name": "r²SCAN, with Löwdin's projections of the states", "program": "our DFT code", "known_error": "In our tests on 61 crystals, our DFT code and VASP agreed within 0.05 eV on a centre and 1 point on a share nine times in ten, but another choice of orbitals often changes a share by 10 to 60% of itself, and typically moves a centre by 0.1 eV, or by 0.3 for an early metal's d and 0.7 for a metal's p."}, "notes": ["Our DFT code projects the states on free atoms' orbitals, made orthogonal by Löwdin's method, and our own script averages over energy, so counts and shares are approximate.", "A shell's centre is the mean energy of the middle 80% of its filled states, over all its element's atoms, and its marks are the means around their 10% and 90% points. Its count includes its share of the bonds, so a formally empty shell has one too.", "What a shell has below the lowest energy that is counted, as in the 2s bands of N, O and F, is left out, so its count can be short.", "Energies are from the valence-band top, and states are counted down to −12 eV, or −17 for Ba 5p. A shell may have gaps between its marks, so its centre is a mean and needn't be a level. Weight in a distant band can pull a mark far out, and the centre too.", "The shares of the highest filled and the lowest empty state are means over any states that are degenerate with them. Those within 0.3 eV can differ, since a flatter band nearby can outweigh that state.", "The rest of the states lies in shells that aren't named, such as most elements' outer s, or in no orbital, as between the atoms. Most metals' empty p shells aren't projected on, so their neighbours' counts and shares take in part of that weight.", "The empty d shell of Ba is projected on for the shares, and not for the counts.", "The d shells of Ba and La are wide enough to take in part of the neighbours' states, so their weight in the filled states can be too high.", "The f shell of La is empty in the free atom, so its count is mixed in from other states, and its weight in the filled states depends much on the projection.", "These states are calculated without spin–orbit coupling, which would split Ba 5p and Ir 5d, and could mix or swap the make-up of the band edges.", "The remaining notes are on the crystal's structure and ground state.", "The crystal's structure is within 0.1 Å of space group I4/m.", "The ground state's band edges weren't searched for again with spin–orbit coupling, so its gap with that may be too wide. The ground state's two gaps alone don't show whether spin–orbit coupling has inverted the bands.", "The magnetic orders were compared without spin–orbit coupling, which is strong on Ir, and can change which is lowest.", "r²SCAN can choose the wrong magnetic order, or give one to a crystal that really has none."], "caution": "The crystal's structure or ground state is in some doubt; see the notes after the results.", "structure": {"cell": {"a": 6.032, "c": 8.661}, "sites": [["Ba", "2e", 0, 0, 0.25], ["Ba", "2f", 0.5, 0.5, 0.25], ["La", "2c", 0, 0.5, 0], ["Ir", "2d", 0, 0.5, 0.5], ["O", "4i", 0, 0.5, 0.2697], ["O", "4j", 0.2347, 0.1948, 0], ["O", "4j", 0.3127, 0.7417, 0]], "relaxed_in": "r²SCAN", "starting_structure": "a calculated one from the Materials Project"}, "values": {"filled_shells": {"Ba 5p": {"electrons_per_atom": 5.9, "centre_eV": -12.4, "lower_mark_eV": -12.6, "upper_mark_eV": -12.0}, "La 5d": {"electrons_per_atom": 1.3, "centre_eV": -3.62, "lower_mark_eV": -6.3, "upper_mark_eV": -1.4}, "La 4f": {"electrons_per_atom": 0.3, "centre_eV": -2.74, "lower_mark_eV": -5.1, "upper_mark_eV": -1.0}, "Ir 5d": {"electrons_per_atom": 6.2, "centre_eV": -4.46, "lower_mark_eV": -6.5, "upper_mark_eV": -0.4}, "O 2p": {"electrons_per_atom": 4.9, "centre_eV": -3.26, "lower_mark_eV": -5.8, "upper_mark_eV": -1.6}}, "shares_within_0.3_eV_of_the_valence_band_top_percent": {"Ir 5d": 52, "O 2p": 38, "Ba 5d": 4, "La 5d": 3, "La 4f": 1, "the rest": 2}, "shares_within_0.3_eV_of_the_conduction_band_bottom_percent": {"Ir 5d": 56, "O 2p": 35, "Ba 5d": 4, "La 5d": 2, "La 4f": 1, "the rest": 2}, "shares_of_the_highest_filled_state_percent": {"Ir 5d": 50, "O 2p": 43, "Ba 5d": 3, "La 5d": 3, "the rest": 1}, "shares_of_the_lowest_empty_state_percent": {"Ir 5d": 58, "O 2p": 30, "Ba 5d": 6, "La 5d": 3, "La 4f": 1, "the rest": 2}}, "ground_state": {"method": "r²SCAN", "program": "our DFT code", "energy_above_hull_meV_per_atom": 0, "magnetic_order": "antiferromagnetic"}, "notes_on_the_results": {"notes": ["The highest energy at which Ba 5p holds most of the states is −12.20 eV, and the next band begins 5.10 eV above that.", "The remaining notes are on the crystal's structure and ground state.", "The crystal's relaxation began in space group P2_1/c with 20 atoms in the primitive cell, and ended within 0.03 Å of the higher symmetry of space group P4_2/m.", "Without a U, the gap in r²SCAN of a compound with moments on an open d shell can be several times too narrow.", "By the formula's charges, its Ir has four 5d electrons, and in an octahedron spin–orbit coupling usually leaves such an ion with no moment (J = 0). So the real crystal may well have no moments on Ir, and no order of them. In our tests K₂OsBr₆ and Ba₂YIrO₆ kept their moments even with the coupling, though both are really non-magnetic (Warzanowski et al., doi:10.1103/PhysRevB.108.125120, 2023; and Hammerath et al., arXiv:1707.06027, 2017)."]}, "run_times": {"this_property": ["Our DFT code, r²SCAN single point with density of states, 2 runs (40 atoms, 4×4×4 k-mesh, 7×7×7 k-mesh for the density of states, spin-polarised): 4.9 to 5.1 min each on 16 vCPUs (AMD EPYC).", "Of these, the runs added for the analysis of the shells (methods run: r²SCAN) used 82 vCPU-minutes.", "Of these, the runs added for the analysis of the band edges (methods run: r²SCAN) used 79 vCPU-minutes.", "A calculation may also rest on runs that weren't added for it."]}}